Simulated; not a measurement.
{"material": "amorphous SiO₂/largely crystalline HfO₂ with an oxide layer of 50% Ga and 50% Lu", "family": "dipole layers between amorphous silica and largely crystalline hafnia", "design": {"dopant": "Ga", "codopant": "Lu", "share": 50}, "added_cations_1e14_per_cm2": {"Ga": 3.63, "Lu": 3.63}, "method": "Learned potentials made this structure. NEP89 quenched the two films, and PET-MAD relaxed them, and then, with every mass set to 25 u, melted the middle of the stack at 5000 K, held it at 3200 K for 4.5 ps, cooled it to 1400 K in 9 ps and then to 100 K, and relaxed it. r²SCAN at 500 eV (PAW, Γ point, dipole correction) then relaxed it for up to 12 steps, towards 0.12 eV/Å. Atoms tagged 0 stayed where the potentials put them, and those tagged 2 moved as one body. The undoped stacks' and crystalline oxides' values were calculated beforehand in the DFT code, with the same PAW files. A threshold shift is the vacuum step of a blank, which is the same stack with a layer of HfO₂, less this stack's.", "check_against_measurements": "This method missed its check: for six elements, differences between mean shifts were 0.32 V off, where 0.25 was allowed and predicting no change gives 0.44. That supports a large change's direction, and not its size. The other quantities are unchecked. No measured shift was compared for Ga. No measured shift was compared for Lu.", "limits": "There is no silicon channel, gate metal or fixed charge, and the layer was put at the interface by hand. The potentials have no explicit long-range electrostatics. PET-MAD's energies favour large dipoles more than r²SCAN's do, so it probably exaggerates differences between layers. The slab's free faces can set its gap. The melt's height is fixed by an assumed volume for each oxide, which the added thickness mostly repeats.", "note": "This is one small glass. Its step scatters from glass to glass by 0.6 to 1.2 V, depending on the layer, so only the mean of many is a prediction. A state's shares are as the DFT code divides it among the atoms, and another division would give other shares.", "zero_of_the_shifts": "The blank only adds HfO₂ to HfO₂, which should shift nothing, yet its vacuum step lies 0.26 ± 0.05 V from that of the stack with no layer, for an unknown cause. So the zero of these shifts is unsure by about that much, and those from the blank were mostly more negative than the measured ones.", "threshold_shift_of_all_cells_V": {"mean": 0.022, "standard_error": 0.071, "cells": 127, "mean_from_the_stack_with_no_layer": 0.288}, "r2SCAN": {"vacuum_step_hafnia_less_silica_eV": -1.054, "slab_gap_eV": 4.059, "highest_filled_state_shares": {"Si": 0.0, "O": 0.95, "Hf": 0.05, "Lu": 0.0, "Ga": 0.0}, "lowest_empty_state_shares": {"Si": 0.01, "O": 0.56, "Hf": 0.13, "Lu": 0.05, "Ga": 0.25}, "threshold_shift_V": 0.092, "largest_force_left_eV_per_angstrom": 0.409, "dopants": {"Ga": {"effective_coordination_number": 3.89, "oxygen_bond_angstrom": 1.866, "share_of_its_oxygens_on_Si": 0.14, "share_of_its_oxygens_on_Hf": 0.71}, "Lu": {"effective_coordination_number": 5.0, "oxygen_bond_angstrom": 2.181, "share_of_its_oxygens_on_Si": 0.22, "share_of_its_oxygens_on_Hf": 0.72}}, "Si_O_Si_bridges": 44, "oxygens_on_one_Si": 8, "O_O_bonds": 0}, "structure_from_the_learned_potentials": {"cell_angstrom": [10.5, 10.5, 29.0], "elements": "Si O Si O O Si Si O Si O O O O Si O Si O O O O Si O Si O O Si Si Si O O O O Si O O Si O O O Si O O O Si O Si O O O O O O O Si Si O O O O O O O Si Si Si O Si O O Si O O Hf Hf Hf Hf Hf O O O Hf Hf O Hf Hf O O O O O O Hf O O O O O O Hf Hf O Hf O O O O O O Hf O O O Hf O Hf O Hf Hf O O O O O Hf O Hf O O O O O Hf Hf O Hf Hf O O O O O O O O O Lu O Ga Lu O O Ga Ga O Ga Lu O O O O Lu O O O", "tags": "11110010100100000000010111100001010100101010001010110011000111111111001122212222211122112112121211111212111212122212112122121212122112212111212211111111111111111111", "positions_angstrom": [[7.646, 4.963, 9.102], [2.49, 7.282, 15.676], [1.792, 1.382, 13.491], [3.368, 6.46, 18.232], [0.617, 8.298, 5.859], [5.634, 7.336, 8.539], [8.076, 4.491, 12.042], [6.863, 6.361, 8.989], [0.121, 9.882, 12.138], [8.092, 10.269, 7.935], [0.619, 5.64, 5.994], [4.949, 7.984, 9.83], [3.835, 1.949, 5.368], [0.667, 4.243, 6.824], [4.625, 6.351, 7.713], [8.202, 0.136, 6.34], [4.425, 3.103, 7.61], [7.179, 9.641, 5.528], [0.771, 4.534, 8.423], [8.822, 2.155, 8.569], [4.677, 1.736, 8.448], [7.493, 4.128, 10.511], [8.435, 2.931, 7.202], [2.432, 8.708, 9.681], [8.861, 5.917, 11.841], [5.288, 4.843, 13.41], [3.268, 0.986, 10.901], [1.352, 7.004, 6.454], [7.817, 1.752, 6.218], [5.42, 7.312, 5.367], [9.778, 3.491, 6.502], [3.94, 10.034, 11.284], [3.579, 0.453, 6.011], [8.909, 3.443, 12.917], [2.006, 3.444, 6.392], [3.702, 8.543, 10.669], [9.753, 10.49, 5.86], [1.272, 7.04, 8.088], [6.822, 4.899, 12.971], [5.799, 8.831, 5.933], [8.604, 8.091, 10.356], [2.869, 7.014, 5.906], [1.366, 2.75, 14.271], [7.788, 0.97, 8.983], [6.238, 1.427, 8.772], [0.658, 9.84, 6.356], [9.104, 5.656, 9.21], [2.009, 0.063, 5.802], [2.598, 5.527, 10.189], [0.725, 9.852, 7.965], [7.918, 0.239, 10.435], [0.122, 9.769, 10.523], [3.978, 0.544, 7.589], [3.627, 3.347, 6.214], [3.078, 5.805, 11.747], [2.009, 0.759, 9.903], [5.976, 8.555, 7.526], [4.214, 4.76, 5.615], [7.401, 4.099, 7.725], [5.12, 6.25, 14.235], [1.246, 8.879, 12.705], [4.173, 1.938, 9.985], [9.335, 6.661, 10.484], [1.276, 5.889, 9.263], [8.003, 9.321, 11.269], [4.424, 4.934, 12.024], [1.316, 9.867, 9.454], [0.444, 6.656, 10.446], [4.566, 9.791, 5.45], [4.319, 6.324, 6.11], [2.892, 1.673, 12.324], [3.439, 7.443, 11.863], [6.816, 4.488, 22.101], [9.403, 2.735, 23.2], [4.153, 9.737, 23.192], [2.425, 4.64, 18.108], [9.405, 9.735, 23.197], [8.256, 0.988, 23.625], [5.406, 6.236, 21.617], [2.685, 6.237, 21.812], [1.569, 4.488, 22.104], [5.148, 2.908, 16.253], [4.026, 1.087, 19.623], [0.09, 2.718, 19.502], [9.402, 6.234, 23.199], [5.447, 4.491, 23.576], [2.111, 5.463, 12.995], [0.758, 6.2, 17.769], [0.196, 7.99, 23.566], [5.907, 7.847, 16.906], [6.647, 4.317, 19.856], [1.569, 7.988, 22.096], [3.899, 9.412, 18.229], [8.255, 4.488, 23.628], [2.223, 0.25, 14.569], [0.196, 4.483, 23.574], [4.422, 9.009, 14.513], [9.278, 8.097, 19.571], [2.38, 8.789, 14.312], [2.622, 0.889, 18.235], [1.334, 7.959, 19.897], [6.818, 7.983, 22.098], [4.068, 3.552, 18.354], [2.682, 2.74, 21.816], [3.905, 1.291, 16.716], [1.249, 0.932, 19.955], [1.451, 2.66, 17.983], [0.158, 2.73, 21.618], [5.416, 2.707, 19.596], [7.937, 6.234, 21.806], [6.63, 10.193, 17.904], [5.403, 2.746, 21.616], [6.819, 0.988, 22.098], [2.682, 9.738, 21.804], [10.378, 9.786, 19.301], [5.445, 0.989, 23.565], [8.058, 1.174, 17.148], [5.42, 9.945, 19.562], [8.256, 7.981, 23.625], [8.385, 6.314, 17.979], [7.932, 2.74, 21.811], [3.006, 7.992, 23.623], [6.572, 1.03, 20.075], [4.153, 2.739, 23.202], [6.027, 4.758, 16.759], [1.567, 0.988, 22.098], [9.306, 0.898, 15.523], [3.006, 0.986, 23.623], [1.404, 9.701, 17.956], [0.155, 9.739, 21.612], [5.446, 7.988, 23.569], [7.551, 8.176, 18.048], [7.626, 4.425, 18.034], [3.005, 4.491, 23.633], [4.154, 6.238, 23.202], [10.164, 6.273, 19.46], [5.405, 9.734, 21.609], [6.551, 8.261, 19.796], [0.243, 8.404, 15.285], [9.356, 4.332, 19.33], [0.162, 6.233, 21.619], [9.37, 1.188, 18.897], [0.196, 0.983, 23.572], [7.929, 9.735, 21.816], [3.04, 4.518, 16.09], [5.258, 10.038, 16.237], [4.937, 3.576, 14.357], [2.542, 8.103, 18.49], [4.549, 6.349, 16.333], [6.403, 1.351, 15.767], [6.653, 8.856, 11.974], [1.978, 4.519, 14.546], [9.285, 9.51, 15.498], [7.584, 8.936, 15.168], [0.689, 6.719, 15.965], [9.702, 3.019, 14.787], [9.087, 9.542, 12.513], [9.062, 9.554, 17.472], [8.705, 3.173, 16.766], [0.313, 5.065, 15.214], [6.229, 8.093, 13.812], [0.433, 0.87, 12.74], [1.373, 4.538, 19.896], [6.556, 2.521, 17.938]]}, "structure_after_r2SCAN": {"cell_angstrom": [10.5, 10.5, 29.0], "elements": "Si O Si O O Si Si O Si O O O O Si O Si O O O O Si O Si O O Si Si Si O O O O Si O O Si O O O Si O O O Si O Si O O O O O O O Si Si O O O O O O O Si Si Si O Si O O Si O O Hf Hf Hf Hf Hf O O O Hf Hf O Hf Hf O O O O O O Hf O O O O O O Hf Hf O Hf O O O O O O Hf O O O Hf O Hf O Hf Hf O O O O O Hf O Hf O O O O O Hf Hf O Hf Hf O O O O O O O O O Lu O Ga Lu O O Ga Ga O Ga Lu O O O O Lu O O O", "tags": "11110010100100000000010111100001010100101010001010110011000111111111001122212222211122112112121211111212111212122212112122121212122112212111212211111111111111111111", "positions_angstrom": [[7.635, 4.966, 9.083], [2.324, 7.266, 15.096], [1.76, 1.399, 13.43], [2.972, 6.801, 17.824], [0.617, 8.298, 5.859], [5.634, 7.336, 8.539], [8.036, 4.51, 11.968], [6.863, 6.361, 8.989], [0.011, 10.041, 12.011], [8.092, 10.269, 7.935], [0.619, 5.64, 5.994], [4.889, 7.99, 9.805], [3.835, 1.949, 5.368], [0.667, 4.243, 6.824], [4.625, 6.351, 7.713], [8.202, 0.136, 6.34], [4.425, 3.103, 7.61], [7.179, 9.641, 5.528], [0.771, 4.534, 8.423], [8.822, 2.155, 8.569], [4.677, 1.736, 8.448], [7.43, 4.132, 10.471], [8.435, 2.931, 7.202], [2.347, 8.782, 9.685], [8.749, 5.977, 11.801], [5.243, 4.963, 13.176], [3.25, 1.054, 10.87], [1.352, 7.004, 6.454], [7.817, 1.752, 6.218], [5.42, 7.312, 5.367], [9.778, 3.491, 6.502], [3.917, 10.091, 11.239], [3.579, 0.453, 6.011], [8.962, 3.463, 12.713], [2.006, 3.444, 6.392], [3.654, 8.616, 10.608], [9.753, 10.49, 5.86], [1.272, 7.04, 8.088], [6.82, 4.81, 12.988], [5.799, 8.831, 5.933], [8.645, 8.13, 10.319], [2.869, 7.014, 5.906], [1.354, 2.752, 14.234], [7.788, 0.97, 8.983], [6.238, 1.427, 8.772], [0.658, 9.84, 6.356], [9.095, 5.652, 9.194], [2.009, 0.063, 5.802], [2.667, 5.634, 10.014], [0.725, 9.852, 7.965], [7.843, 0.246, 10.432], [-0.035, 10.034, 10.396], [3.978, 0.544, 7.589], [3.627, 3.347, 6.214], [3.122, 5.869, 11.555], [2.001, 0.841, 9.865], [5.976, 8.555, 7.526], [4.214, 4.76, 5.615], [7.401, 4.099, 7.725], [5.039, 6.359, 13.989], [1.176, 9.004, 12.356], [4.186, 1.984, 9.977], [9.322, 6.674, 10.457], [1.256, 5.896, 9.232], [7.968, 9.322, 11.233], [4.566, 5.162, 11.71], [1.261, 9.967, 9.449], [0.433, 6.606, 10.454], [4.566, 9.791, 5.45], [4.319, 6.324, 6.11], [2.853, 1.742, 12.274], [3.325, 7.542, 11.835], [6.422, 4.816, 21.681], [9.009, 3.063, 22.78], [3.759, 10.065, 22.773], [2.059, 4.929, 17.763], [9.011, 10.062, 22.777], [7.862, 1.316, 23.205], [5.013, 6.564, 21.197], [2.291, 6.565, 21.392], [1.175, 4.816, 21.684], [4.818, 3.201, 15.914], [3.678, 1.374, 19.22], [-0.307, 3.032, 19.087], [9.008, 6.561, 22.779], [5.053, 4.818, 23.156], [2.134, 5.353, 12.692], [0.413, 6.457, 17.338], [-0.198, 8.318, 23.146], [5.557, 8.15, 16.449], [6.297, 4.616, 19.45], [1.175, 8.316, 21.676], [3.536, 9.726, 17.799], [7.861, 4.816, 23.208], [2.244, 0.175, 14.381], [-0.198, 4.811, 23.154], [4.406, 9.151, 14.141], [8.918, 8.392, 19.161], [2.465, 8.739, 13.795], [2.247, 1.213, 17.878], [0.958, 8.269, 19.491], [6.424, 8.311, 21.678], [3.694, 3.913, 18.126], [2.288, 3.068, 21.396], [3.536, 1.667, 16.385], [0.886, 1.284, 19.552], [1.065, 2.989, 17.562], [-0.236, 3.058, 21.198], [5.076, 2.994, 19.201], [7.543, 6.562, 21.386], [6.266, 10.474, 17.444], [5.009, 3.074, 21.196], [6.425, 1.316, 21.678], [2.288, 10.066, 21.384], [10.001, 10.103, 18.945], [5.051, 1.317, 23.145], [7.7, 1.412, 16.764], [5.096, 10.22, 19.134], [7.862, 8.308, 23.205], [8.052, 6.595, 17.558], [7.538, 3.067, 21.391], [2.612, 8.319, 23.203], [6.223, 1.309, 19.655], [3.759, 3.067, 22.782], [5.738, 5.026, 16.399], [1.173, 1.315, 21.678], [9.057, 1.074, 15.216], [2.612, 1.314, 23.204], [1.039, 10.035, 17.595], [-0.239, 10.067, 21.192], [5.053, 8.316, 23.149], [7.256, 8.484, 17.505], [7.317, 4.697, 17.67], [2.611, 4.819, 23.213], [3.76, 6.566, 22.782], [9.808, 6.594, 19.031], [5.011, 10.061, 21.189], [6.207, 8.564, 19.323], [0.142, 8.582, 14.954], [8.996, 4.66, 18.973], [-0.232, 6.561, 21.199], [8.969, 1.515, 18.577], [-0.198, 1.311, 23.152], [7.535, 10.063, 21.396], [2.935, 4.647, 15.824], [4.753, 10.39, 15.857], [4.624, 3.721, 13.988], [2.18, 8.443, 18.118], [4.278, 6.573, 16.048], [6.053, 1.58, 15.381], [6.641, 8.803, 11.926], [1.93, 4.552, 14.279], [9.258, 9.717, 15.278], [7.685, 8.764, 15.251], [0.484, 6.873, 15.512], [9.652, 3.128, 14.618], [9.028, 9.616, 12.48], [8.794, 9.935, 17.199], [8.435, 3.399, 16.448], [0.243, 5.15, 14.874], [6.228, 8.148, 13.829], [0.364, 0.967, 12.701], [1.004, 4.856, 19.504], [6.217, 2.8, 17.538]]}, "run_times": ["melt and quench of 2 cells with the learned potential PET-MAD, 64 runs (164 atoms): 2,019 to 6,539 s each on 4 vCPUs (AMD EPYC, Intel Xeon).", "r²SCAN relaxation, 128 runs (164 atoms): 152 to 1,283 s each on 16 vCPUs (AMD EPYC, Intel Xeon).", "HSE06 single point, 3 runs (164 atoms): 629 to 732 s each on 16 vCPUs (AMD EPYC)."]}